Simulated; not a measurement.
{"step": "SiCH3* + H* → CH4* + Si*", "face": "PtSi(011)", "about": "Part of a network of reactions for the thermal atomic layer deposition of PtSi on itself. The slab was cut from the crystal at rev-vdW-DF2's lattice (a = 5.657, b = 3.626, c = 5.967 Å), and is 8.2 Å thick, with its lowest 50% of atoms held and Si outermost. In rev-vdW-DF2 it had the lowest surface energy of 37 endings of 9 low-index faces that aren't polar, each in its smallest cell, at chemical potentials midway between those of the film's equilibria with its two neighbouring solids. In rev-vdW-DF2's tests of this slab with Cl, CO and an adatom, a finer k-mesh than the energies' moved an energy of adsorption by up to 0.02 eV (1.4%), and more held layers by 0.11 eV (9.7%), where the percentages are of those energies' mean size.", "method": "Plane-wave PAW DFT in our DFT code. rev-vdW-DF2 made the structures and vibrations, from starts that learned potentials proposed, and r²SCAN+rVV10, optB88-vdW and RPBE are single points on those structures. optB88-vdW is close kin to rev-vdW-DF2, so their agreement shows little, and RPBE has no dispersion, so it binds large fragments too weakly. A star marks what is adsorbed. Each fragment is alone in its cell on a clean face, where a film that grows is crowded and rough. Energies are electronic, with no zero-point energy unless they say so. The slab is Pt48Si48, with its lowest 48 atoms held, in a cell of 1.58 nm² by 25 Å, with a dipole correction. Its k-mesh is 2×2 shifted for structures and 2×2 shifted for energies, which are extrapolated from a Gaussian smearing of 0.2 eV. Each energy had a search for lower electronic states. rev-vdW-DF2's also tested for a magnet, and the other methods have spin only where it found one. Wavenumbers are with the slab held still, so by the reduced mass the stretch of a bond to one of its atoms is too low, by up to about half where that atom is much the lighter. Reactants and products are each at their lowest found, and apart, from runs that aren't among those timed here. Atoms count as bonded within 1.22 times the sum of their covalent radii plus 0.1 Å, and hollows of different stacking aren't told apart.", "search": "The learned potential PET-MAD began 18 scans and 40 guesses with the bonds half made, and refined the lowest, which it also tried at 24 other places. Another learned potential climbed from 32 copies of the lowest tops. DFT tried 2 of the lowest paths, and a lower one may exist. Moves between sites and conformers are taken to be faster than the step. One calculator jumped between all these structures, which is the likely cause of any warning on its trajectory's energy.", "known_errors": ["Against 15 barriers of small molecules on Ru, Rh, Ir and NiAl, derived from measurements (three are those of functionals that match molecular beams, one of them RPBE), the mean absolute error was 0.41 eV (46% of the mean size) in rev-vdW-DF2, 0.50 (55%) in r²SCAN+rVV10, 0.35 (39%) in optB88-vdW and 0.16 (18%) in RPBE. On average rev-vdW-DF2 put the 7 from the gas 0.56 eV (77%) too low, the 5 splittings on the surface 0.29 eV (31%) too low and the 3 recombinations 0.28 eV (22%) too high. In rev-vdW-DF2, 29 differences between them of over 0.2 eV (0.87 on average) were 58% off, and 86% had the right sign. So rev-vdW-DF2 missed our pass mark (0.2 eV and 25%, with differences under 50% off and 85% right in sign). RPBE met it. Trends between faces are barely tested. No measured case had a halogen, a precursor or a large ligand, or was on Mo or a silicide.", "A random 162 steps were searched again on PET-MAD alone, about three times as hard and from another seed. In rev-vdW-DF2 its top was over 0.1 eV lower (about 14% of a typical barrier) in 24, and that much higher in 11. Only 10 of the lower ones were converged saddles that lead to the products, and those were at most 0.5 eV lower.", "As a test of the program alone, VASP made r²SCAN+rVV10 single points on the same structures for 1099 steps of smaller fragments without spin. Its barriers differed from our DFT code's by a mean 0.004 eV (0.6% of their mean size), and by at most 0.03."], "outcome": "The top is a saddle that was converged on DFT's forces, with a negative curvature along its mode. DFT relaxations from its two sides gave the structures before and after it. Those could stop at 0.05 eV/Å, so either may be a shelf and no true minimum.", "top_above_the_reactants_eV": {"rev-vdW-DF2": 2.0, "r²SCAN+rVV10": 2.08, "optB88-vdW": 2.07, "RPBE": 2.08, "range": "0.08 eV, 4% of their mean size (0.08 eV without RPBE)"}, "reaction_energy_eV": {"rev-vdW-DF2": 0.75, "r²SCAN+rVV10": 0.88, "optB88-vdW": 0.74, "RPBE": 0.55, "range": "0.33 eV, 45% of their mean size (0.14 eV without RPBE)", "signs": "agree"}, "rates": {"about": "By transition-state theory, at kT/h over the highest in free energy of the top and the two sides, with no tunnelling, diffusion or count of equivalent paths. Where two fragments meet, a constant is per site, and is to be multiplied by both coverages. The adsorbate's atoms vibrate harmonically on a rigid slab, with imaginary modes and those under 50 cm⁻¹ raised to that, which understates the entropy of what is loosely bound.", "°C": [200, 300, 400], "forward": {"rev-vdW-DF2_zero_point_change_to_the_top_eV": -0.08, "rev-vdW-DF2_prefactor_over_the_top_at_300_°C_per_s": "4.1e+12", "log10_rate_constant_per_s": {"rev-vdW-DF2": [-7.9, -4.3, -1.8], "r²SCAN+rVV10": [-8.8, -5.0, -2.4], "optB88-vdW": [-8.6, -4.9, -2.3], "RPBE": [-8.7, -4.9, -2.3], "range": [0.9, 0.7, 0.6], "range_without_RPBE": [0.9, 0.7, 0.6]}}, "backward": {"rev-vdW-DF2_zero_point_change_to_the_top_eV": -0.12, "rev-vdW-DF2_prefactor_over_the_top_at_300_°C_per_s": "9.4e+09", "log10_rate_constant_per_s": {"rev-vdW-DF2": [-2.0, 0.0, 1.4], "r²SCAN+rVV10": [-1.6, 0.4, 1.8], "optB88-vdW": [-2.9, -0.7, 0.9], "RPBE": [-5.0, -2.4, -0.6], "range": [3.4, 2.8, 2.4], "range_without_RPBE": [1.3, 1.1, 0.9]}}}, "in_rev-vdW-DF2": {"apart": {"SiCH3*": "Si to 2 Pt and 1 Si", "H*": "H to 1 Si", "CH4*": "no bond to the slab", "Si*": "Si to 1 Pt and 2 Si"}, "along_the_path": {"before": {"eV_against_the_top_on_the_structures_mesh": -1.83, "parting_C1–Si5_Å": 1.88, "forming_C1–H6_Å": 3.22, "bonded": "Si to 1 Pt and 2 Si; H to 1 Si"}, "top": {"eV_against_the_top_on_the_structures_mesh": 0.0, "parting_C1–Si5_Å": 2.38, "forming_C1–H6_Å": 1.48, "bonded": "Si to 1 Pt and 2 Si; H to 1 Si"}, "after": {"eV_against_the_top_on_the_structures_mesh": -1.26, "parting_C1–Si5_Å": 4.39, "forming_C1–H6_Å": 1.1, "bonded": "Si to 1 Pt and 2 Si"}}, "at_the_top": {"bonds_to_the_slab_Å": {"Si5–Si(s)": [2.41, 2.42], "Si5–Pt(s)": [2.58], "H6–Si(s)": [1.75]}, "own_bonds_Å": {"C1–H2": 1.09, "C1–H3": 1.09, "C1–H4": 1.09, "C1–Si5": 2.38}, "bader_charge_e": 0.23, "bader_charges_e": {"C1": -0.28, "H2": 0.07, "H3": 0.08, "H4": 0.07, "Si5": 0.43, "H6": -0.13}, "work_function_eV": {"clean": 5.07, "with_it": 4.69}, "d_band_centre_of_the_bonded_atoms_when_clean_eV": -3.28, "largest_move_of_a_slab_atom_Å": 0.1, "wavenumbers_cm-1": "1288i 145 152 214 224 266 268 302 682 708 1009 1143 1185 1286 1338 2935 3119 3148", "structure_Å": "C1 0.00 0.00 1.94; H2 -0.74 -0.71 1.56; H3 0.75 0.44 1.28; H4 0.09 0.14 3.01; Si5 1.42 -1.81 1.34; H6 -0.88 1.09 1.45; Pt(s) 1.02 -1.44 -1.18; Si(s) 0.84 -3.75 0.01; Si(s) 3.30 -1.22 -0.05; Si(s) -1.53 1.79 -0.02"}}, "run_times": ["a search for a fragment's poses with the learned potential PET-MAD (101 atoms): 146 s on 16 vCPUs (AMD EPYC).", "a search for a step's saddles with the learned potential PET-MAD (102 atoms): 1,953 s on 16 vCPUs (AMD EPYC).", "rev-vdW-DF2 search for a saddle and its ends in our DFT code, with the learned potential PET-MAD choosing the steps (102 atoms): 965 s on 16 vCPUs (AMD EPYC).", "rev-vdW-DF2 relaxation of a slab in our DFT code (96 atoms): 43 s on 16 vCPUs (AMD EPYC).", "rev-vdW-DF2 single point on a slab in our DFT code, with a search for lower electronic states, 3 runs (96 to 102 atoms): 25 to 309 s each on 16 vCPUs (AMD EPYC).", "r²SCAN+rVV10 single point on a slab in our DFT code, with a search for lower electronic states, 2 runs (96 to 102 atoms): 137 to 143 s each on 16 vCPUs (AMD EPYC).", "optB88-vdW single point on a slab in our DFT code, with a search for lower electronic states, 2 runs (96 to 102 atoms): 42 to 51 s each on 16 vCPUs (AMD EPYC).", "RPBE single point on a slab in our DFT code, with a search for lower electronic states, 2 runs (96 to 102 atoms): 25 to 43 s each on 16 vCPUs (AMD EPYC).", "searches for saddles and their ends with a learned potential, and not DFT (102 atoms): 20 s on one shared H100.", "rev-vdW-DF2 force constants of an adsorbate by finite differences in our DFT code (102 atoms): 887 s on 16 vCPUs (AMD EPYC)."]}